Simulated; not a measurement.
{"formula": "C4H10TeS2Br4", "space_group": "P1", "property": "orbital make-up of the electronic states", "method": {"name": "r²SCAN+rVV10, with Löwdin's projections of the states", "program": "our DFT code", "known_error": "In our tests on 61 crystals, our DFT code and VASP agreed within 0.05 eV on a centre and 1 point on a share nine times in ten, but another choice of orbitals often changes a share by 10 to 60% of itself, and typically moves a centre by 0.1 eV, or by 0.3 for an early metal's d and 0.7 for a metal's p."}, "notes": ["Our DFT code projects the states on free atoms' orbitals, made orthogonal by Löwdin's method, and our own script averages over energy, so counts and shares are approximate.", "A shell's centre is the mean energy of the middle 80% of its filled states, over all its element's atoms, and its marks are the means around their 10% and 90% points. Its count includes its share of the bonds, so a formally empty shell has one too.", "Energies are from the valence-band top, and states are counted down to −12 eV, or −17 for C 2p, Te 5s, Te 5p, S 3p and Br 4p. A shell may have gaps between its marks, so its centre is a mean and needn't be a level. Weight in a distant band can pull a mark far out, and the centre too.", "The shares of the highest filled and the lowest empty state are means over any states that are degenerate with them. Those within 0.3 eV can differ, since a flatter band nearby can outweigh that state.", "The rest of the states lies in shells that aren't named, such as most elements' outer s, or in no orbital, as between the atoms.", "These states are calculated without spin–orbit coupling, which would split Br 4p and Te 5p.", "The remaining notes are on the crystal's structure and ground state.", "In a crystal of molecules, the gap in r²SCAN+rVV10 was typically 35 to 45% narrower than by G₀W₀ in our tests.", "With spin–orbit coupling a gap in r²SCAN+rVV10 is usually too narrow, so it needn't be nearer the real one than the gap without."], "values": {"filled_shells": {"C 2p": {"electrons_per_atom": 3.4, "centre_eV": null, "lower_mark_eV": null, "upper_mark_eV": -3.1}, "H 1s": {"electrons_per_atom": 0.6, "centre_eV": -5.41, "lower_mark_eV": -9.2, "upper_mark_eV": -2.9}, "Te 5s": {"electrons_per_atom": 2.0, "centre_eV": -10.96, "lower_mark_eV": -15.0, "upper_mark_eV": -1.9}, "Te 5p": {"electrons_per_atom": 2.9, "centre_eV": null, "lower_mark_eV": null, "upper_mark_eV": -3.4}, "S 3p": {"electrons_per_atom": 4.0, "centre_eV": null, "lower_mark_eV": null, "upper_mark_eV": -0.8}, "Br 4p": {"electrons_per_atom": 5.4, "centre_eV": -1.6, "lower_mark_eV": -3.9, "upper_mark_eV": -0.8}}, "shares_within_0.3_eV_of_the_valence_band_top_percent": {"Br 4p": 53, "S 3p": 28, "Te 5s": 12, "H 1s": 3, "C 2p": 2, "the rest": 1}, "shares_within_0.3_eV_of_the_conduction_band_bottom_percent": {"Te 5p": 47, "Br 4p": 28, "S 3p": 15, "H 1s": 1, "C 2p": 1, "the rest": 7}, "shares_of_the_highest_filled_state_percent": {"Br 4p": 55, "S 3p": 26, "Te 5s": 12, "H 1s": 3, "C 2p": 2, "the rest": 1}, "shares_of_the_lowest_empty_state_percent": {"Te 5p": 47, "Br 4p": 25, "S 3p": 18, "H 1s": 1, "C 2p": 1, "the rest": 7}}, "structure": {"cell": {"a": 7.064, "b": 7.54, "c": 7.618, "alpha": 110.96, "beta": 112.87, "gamma": 98.33}, "sites": [["C", "1a", 0, 0, 0], ["C", "1a", 0.1259, 0.9148, 0.8885], ["C", "1a", 0.4201, 0.2791, 0.0008], ["C", "1a", 0.593, 0.7304, 0.6525], ["H", "1a", 0.0339, 0.7623, 0.7596], ["H", "1a", 0.084, 0.1579, 0.1169], ["H", "1a", 0.2734, 0.9076, 1.0039], ["H", "1a", 0.3526, 0.3643, 0.0954], ["H", "1a", 0.4318, 0.7168, 0.5395], ["H", "1a", 0.4874, 0.3692, 0.9412], ["H", "1a", 0.5473, 0.2351, 0.0949], ["H", "1a", 0.5784, 0.6564, 0.7485], ["H", "1a", 0.6769, 0.6647, 0.5661], ["H", "1a", 0.9746, 0.9163, 0.0849], ["Te", "1a", 0.8439, 0.1786, 0.6132], ["S", "1a", 0.2144, 0.0555, 0.7687], ["S", "1a", 0.733, 0.9941, 0.8302], ["Br", "1a", 0.45, 0.2064, 0.485], ["Br", "1a", 0.7028, 0.8249, 0.2659], ["Br", "1a", 0.9909, 0.4003, 0.4543], ["Br", "1a", 0.9936, 0.4983, 0.997]], "relaxed_in": "r²SCAN+rVV10", "starting_structure": "a measured one from the Crystallography Open Database"}, "ground_state": {"method": "r²SCAN+rVV10", "program": "our DFT code", "energy_above_hull_meV_per_atom": 15, "magnetic_order": "none"}, "notes_on_the_results": {"notes": ["Part of C 2p lies far down, among the s bands, which pull its lower mark down to −9.5 eV, and can pull its centre too, which comes out at −5.47 eV, so neither is given as a value.", "Part of Te 5p lies far down, among the s bands, which pull its lower mark down to −11.5 eV, and can pull its centre too, which comes out at −4.82 eV, so neither is given as a value.", "Part of S 3p lies far down, among the s bands, which pull its lower mark down to −9.4 eV, and can pull its centre too, which comes out at −3.62 eV, so neither is given as a value."]}, "run_times": {"this_property": ["Our DFT code, r²SCAN+rVV10 single point with density of states (21 atoms, 4×4×4 k-mesh, 9×9×9 k-mesh for the density of states): 2.0 min on 16 vCPUs (Intel Xeon)."]}}